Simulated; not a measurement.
{"material": "amorphous SiO₂/largely crystalline HfO₂ with an oxide layer of 75% Ce and 25% Dy", "family": "dipole layers between amorphous silica and largely crystalline hafnia", "design": {"dopant": "Ce", "codopant": "Dy", "share": 25}, "added_cations_1e14_per_cm2": {"Ce": 5.44, "Dy": 1.81}, "method": "Learned potentials made this structure. NEP89 quenched the two films, and PET-MAD relaxed them, and then, with every mass set to 25 u, melted the middle of the stack at 5000 K, held it at 3200 K for 4.5 ps, cooled it to 1400 K in 9 ps and then to 100 K, and relaxed it. r²SCAN in our DFT code at 500 eV (PAW, Γ point, dipole correction) then relaxed it for up to 12 steps, towards 0.12 eV/Å. Atoms tagged 0 stayed where the potentials put them, and those tagged 2 moved as one body. The undoped stacks' and crystalline oxides' values were calculated beforehand in our DFT code, with the same PAW files. A threshold shift is the vacuum step of a blank, which is the same stack with a layer of HfO₂, less this stack's. The learned potential is poor for open 4f shells, so it melted Y in place of Dy, and only the DFT relaxation tells the two apart. There Dy is trivalent, with its 4f electrons held in the core, so their levels are left out of the gap.", "check_against_measurements": "This method missed its check: for six elements, differences between mean shifts were 0.32 V off, where 0.25 was allowed and predicting no change gives 0.44. That supports a large change's direction, and not its size. The other quantities are unchecked. No measured shift was compared for Ce. Measured with Dy alone, in other stacks: about −0.25 V from a 1 nm cap, of which an unknown share reached the interface (Van Elshocht et al., Journal of Vacuum Science and Technology B 27, 209, 2009).", "limits": "There is no silicon channel, gate metal or fixed charge, and the layer was put at the interface by hand. The potentials have no explicit long-range electrostatics. PET-MAD's energies favour large dipoles more than r²SCAN's do, so it probably exaggerates differences between layers. The slab's free faces can set its gap. The melt's height is fixed by an assumed volume for each oxide, which the added thickness mostly repeats.", "note": "This is one small glass. Its step scatters from glass to glass by 0.6 to 1.2 V, depending on the layer, so only the mean of many is a prediction. A state's shares are as our DFT code divides it among the atoms, and another division would give other shares.", "caution": "Some of these results are doubtful; see the notes after them.", "zero_of_the_shifts": "The blank only adds HfO₂ to HfO₂, which should shift nothing, yet its vacuum step lies 0.26 ± 0.05 V from that of the stack with no layer, for an unknown cause. So the zero of these shifts is unsure by about that much, and those from the blank were mostly more negative than the measured ones.", "threshold_shift_of_all_cells_V": {"mean": -0.391, "standard_error": 0.057, "cells": 126, "mean_from_the_stack_with_no_layer": -0.13}, "r2SCAN": {"vacuum_step_hafnia_less_silica_eV": -1.319, "slab_gap_eV": 1.364, "highest_filled_state_shares": {"O": 0.95, "Si": 0.0, "Hf": 0.04, "Ce": 0.0, "Dy": 0.0}, "lowest_empty_state_shares": {"O": 0.04, "Si": 0.0, "Hf": 0.0, "Ce": 0.96, "Dy": 0.0}, "threshold_shift_V": -0.095, "largest_force_left_eV_per_angstrom": 0.478, "dopants": {"Ce": {"effective_coordination_number": 5.03, "oxygen_bond_angstrom": 2.216, "share_of_its_oxygens_on_Si": 0.46, "share_of_its_oxygens_on_Hf": 0.54}, "Dy": {"effective_coordination_number": 6.4, "oxygen_bond_angstrom": 2.292, "share_of_its_oxygens_on_Si": 0.29, "share_of_its_oxygens_on_Hf": 0.79}}, "Si_O_Si_bridges": 39, "oxygens_on_one_Si": 19, "O_O_bonds": 0}, "structure_from_the_learned_potentials": {"cell_angstrom": [10.5, 10.5, 29.0], "elements": "O O O O O Si Si O Si Si Si O Si Si O O O Si O Si Si O O Si Si Si O O O O O Si O O O O O O O O Si O O O Si O O O O O O O O Si O O O Si Si O Si Si Si O Si O Si O O O O O Hf O O O Hf O Hf O O O O O O O Hf O O O Hf Hf O O O O Hf O O O O O O Hf Hf O Hf O Hf O O Hf O O Hf Hf O O Hf O Hf O Hf O Hf O Hf O O Hf O Hf O O Hf O O O O O O O Hf Hf O O O O O O Ce Ce O O O O O O Ce O O O Dy Dy Ce Ce Ce", "tags": "10101100000011110010110100110001001100111010000101011100101101001011011021122222121211221221222121211111111222211122211221121112221212122121121111111111111111111111111", "positions_angstrom": [[10.019, 4.994, 13.153], [6.463, 9.793, 5.032], [5.121, 3.322, 16.082], [7.145, 3.904, 5.413], [5.638, 7.735, 14.41], [9.456, 0.744, 8.843], [5.062, 9.721, 5.87], [4.737, 3.018, 5.956], [2.286, 0.317, 5.95], [1.471, 7.931, 7.219], [6.609, 5.971, 8.305], [3.157, 4.156, 7.686], [3.469, 5.43, 12.652], [6.336, 4.424, 16.228], [1.33, 8.156, 8.821], [4.738, 5.5, 11.665], [5.326, 6.929, 7.931], [5.747, 4.28, 6.148], [2.455, 6.712, 12.371], [3.699, 2.698, 7.146], [0.573, 8.76, 10.128], [4.975, 2.394, 10.93], [3.79, 0.089, 5.314], [6.835, 6.735, 14.001], [8.681, 3.822, 5.981], [6.807, 9.943, 8.3], [10.222, 10.079, 9.674], [4.178, 8.353, 11.176], [4.597, 8.189, 5.761], [6.177, 4.528, 7.699], [0.676, 4.201, 8.325], [3.927, 1.818, 9.85], [8.748, 3.639, 7.601], [8.982, 10.395, 5.093], [2.817, 3.964, 12.762], [6.715, 5.845, 9.904], [1.889, 9.407, 6.662], [8.011, 6.479, 7.585], [9.777, 2.168, 9.53], [7.81, 0.596, 8.91], [2.157, 4.081, 9.012], [4.516, 2.015, 8.365], [5.76, 10.286, 12.022], [9.978, 0.842, 7.309], [9.97, 1.032, 5.694], [5.452, 10.163, 7.409], [8.366, 7.775, 5.27], [2.505, 2.638, 9.77], [2.732, 6.909, 6.967], [1.65, 9.042, 11.344], [0.962, 0.732, 5.086], [1.561, 3.79, 18.012], [3.895, 0.207, 10.125], [2.876, 8.331, 12.164], [9.45, 2.54, 5.334], [2.49, 1.681, 6.823], [6.915, 3.989, 11.93], [7.912, 9.303, 5.611], [5.013, 9.654, 10.709], [6.176, 9.257, 9.631], [9.066, 6.73, 6.325], [6.347, 5.427, 11.421], [4.341, 6.862, 6.621], [4.889, 5.607, 5.716], [1.213, 3.53, 16.416], [9.337, 5.275, 5.643], [9.735, 3.668, 8.882], [6.746, 9.569, 19.663], [0.046, 7.358, 6.655], [2.1, 5.208, 10.153], [9.348, 4.637, 10.101], [7.828, 9.237, 7.245], [9.568, 9.471, 22.428], [1.643, 5.915, 19.817], [10.114, 7.602, 10.718], [0.18, 0.721, 22.148], [6.899, 7.72, 23.519], [5.748, 2.471, 23.958], [4.308, 2.469, 22.438], [2.94, 9.462, 23.9], [4.225, 9.268, 16.207], [0.496, 5.971, 23.964], [6.781, 5.23, 14.723], [5.748, 5.974, 23.958], [9.448, 9.6, 16.276], [9.456, 4.087, 18.488], [6.9, 4.221, 23.524], [2.938, 5.965, 23.912], [9.334, 7.856, 18.284], [0.181, 4.219, 22.151], [9.565, 2.471, 22.431], [2.77, 7.731, 19.752], [2.902, 0.719, 21.953], [5.428, 4.219, 22.142], [2.939, 2.461, 23.917], [6.655, 4.324, 17.97], [9.566, 5.971, 22.427], [4.091, 2.411, 20.258], [0.496, 2.468, 23.968], [3.917, 5.509, 14.265], [6.76, 2.569, 19.948], [4.04, 9.456, 20.26], [6.7, 1.065, 17.908], [5.298, 2.535, 18.54], [5.383, 6.007, 18.657], [6.755, 9.592, 16.309], [5.477, 9.571, 18.002], [5.429, 7.717, 22.132], [4.311, 5.967, 22.437], [2.906, 7.707, 21.952], [8.187, 2.474, 23.896], [8.179, 8.053, 16.49], [9.252, 0.874, 18.306], [4.098, 6.048, 20.316], [1.648, 7.716, 23.537], [1.646, 4.216, 23.544], [8.156, 4.221, 21.939], [9.224, 9.525, 20.289], [8.004, 7.776, 19.839], [8.156, 0.725, 21.939], [6.896, 0.721, 23.521], [4.171, 4.274, 18.51], [2.807, 0.665, 19.827], [8.187, 9.471, 23.889], [2.691, 4.198, 19.87], [1.45, 0.854, 18.237], [7.892, 0.751, 19.825], [2.903, 4.208, 21.96], [0.497, 9.468, 23.965], [4.313, 9.467, 22.43], [9.275, 2.418, 20.356], [1.648, 0.717, 23.539], [1.574, 9.421, 19.971], [0.184, 7.721, 22.143], [8.014, 4.282, 19.822], [5.748, 9.471, 23.951], [8.188, 5.975, 23.891], [9.298, 6.042, 20.253], [8.158, 7.719, 21.936], [8.879, 6.062, 16.661], [7.678, 3.357, 15.899], [5.426, 0.721, 22.136], [0.092, 2.408, 18.756], [3.796, 3.308, 14.482], [2.345, 2.754, 15.602], [6.803, 7.638, 18.054], [1.545, 2.486, 20.186], [7.26, 0.888, 14.194], [8.22, 7.35, 14.571], [4.25, 7.717, 18.264], [0.291, 9.535, 18.213], [0.273, 5.674, 11.296], [4.726, 1.742, 13.753], [0.862, 5.054, 15.961], [1.605, 7.754, 17.888], [5.335, 5.857, 16.571], [10.36, 2.621, 16.416], [3.278, 8.882, 13.625], [9.245, 4.851, 15.05], [6.999, 6.545, 12.408], [6.825, 5.977, 20.043], [4.24, 0.741, 18.305], [0.12, 5.963, 18.218], [5.273, 9.988, 14.301], [3.783, 7.317, 15.765], [6.459, 1.955, 12.322], [8.162, 1.086, 16.139]]}, "structure_after_r2SCAN": {"cell_angstrom": [10.5, 10.5, 29.0], "elements": "O O O O O Si Si O Si Si Si O Si Si O O O Si O Si Si O O Si Si Si O O O O O Si O O O O O O O O Si O O O Si O O O O O O O O Si O O O Si Si O Si Si Si O Si O Si O O O O O Hf O O O Hf O Hf O O O O O O O Hf O O O Hf Hf O O O O Hf O O O O O O Hf Hf O Hf O Hf O O Hf O O Hf Hf O O Hf O Hf O Hf O Hf O Hf O O Hf O Hf O O Hf O O O O O O O Hf Hf O O O O O O Ce Ce O O O O O O Ce O O O Dy Dy Ce Ce Ce", "tags": "10101100000011110010110100110001001100111010000101011100101101001011011021122222121211221221222121211111111222211122211221121112221212122121121111111111111111111111111", "positions_angstrom": [[10.082, 5.288, 13.049], [6.463, 9.793, 5.032], [5.456, 4.31, 15.895], [7.145, 3.904, 5.413], [5.38, 8.539, 14.021], [9.4, 0.775, 8.809], [5.062, 9.721, 5.87], [4.737, 3.018, 5.956], [2.286, 0.317, 5.95], [1.471, 7.931, 7.219], [6.609, 5.971, 8.305], [3.157, 4.156, 7.686], [3.579, 5.856, 12.428], [6.539, 5.545, 15.991], [1.276, 8.164, 8.815], [4.726, 6.013, 11.304], [5.326, 6.929, 7.931], [5.747, 4.28, 6.148], [2.432, 7.005, 12.141], [3.699, 2.698, 7.146], [0.528, 8.843, 10.088], [5.18, 2.824, 10.735], [3.79, 0.089, 5.314], [6.786, 7.775, 13.752], [8.681, 3.822, 5.981], [6.807, 9.943, 8.3], [10.095, 10.077, 9.624], [4.23, 8.819, 11.509], [4.597, 8.189, 5.761], [6.177, 4.528, 7.699], [0.676, 4.201, 8.325], [4.031, 2.067, 9.892], [8.748, 3.639, 7.601], [8.982, 10.395, 5.093], [2.969, 4.379, 12.636], [6.869, 5.971, 9.885], [1.889, 9.407, 6.662], [8.011, 6.479, 7.585], [9.763, 2.174, 9.526], [7.763, 0.67, 8.831], [2.175, 4.164, 8.984], [4.516, 2.015, 8.365], [6.083, 10.76, 11.939], [9.978, 0.842, 7.309], [9.97, 1.032, 5.694], [5.452, 10.163, 7.409], [8.366, 7.775, 5.27], [2.571, 2.811, 9.852], [2.732, 6.909, 6.967], [1.63, 9.336, 11.186], [0.962, 0.732, 5.086], [1.774, 5.134, 17.756], [3.997, 0.519, 10.342], [2.739, 8.643, 12.138], [9.45, 2.54, 5.334], [2.49, 1.681, 6.823], [6.77, 4.638, 12.241], [7.912, 9.303, 5.611], [5.151, 9.98, 10.848], [6.143, 9.375, 9.685], [9.066, 6.73, 6.325], [6.333, 5.964, 11.404], [4.341, 6.862, 6.621], [4.889, 5.607, 5.716], [1.648, 4.737, 16.152], [9.337, 5.275, 5.643], [9.731, 3.678, 8.882], [6.974, 10.757, 19.282], [0.046, 7.358, 6.655], [2.171, 5.397, 9.997], [9.349, 4.6, 10.137], [7.828, 9.237, 7.245], [9.782, 10.719, 22.11], [1.838, 7.154, 19.581], [10.155, 7.7, 10.811], [0.395, 1.969, 21.831], [7.114, 8.968, 23.201], [5.962, 3.718, 23.64], [4.523, 3.717, 22.121], [3.154, 10.71, 23.583], [4.454, 10.251, 15.907], [0.71, 7.219, 23.646], [7.165, 6.462, 14.7], [5.963, 7.222, 23.64], [9.639, 10.797, 16.015], [9.611, 5.361, 18.072], [7.115, 5.469, 23.206], [3.153, 7.213, 23.594], [9.493, 9.059, 18.026], [0.396, 5.467, 21.834], [9.78, 3.719, 22.113], [2.938, 8.941, 19.475], [3.117, 1.967, 21.635], [5.643, 5.467, 21.825], [3.154, 3.709, 23.599], [6.912, 5.585, 17.66], [9.781, 7.219, 22.109], [4.292, 3.614, 19.947], [0.711, 3.716, 23.65], [4.282, 6.013, 13.906], [6.963, 3.823, 19.67], [4.296, 10.682, 19.864], [6.977, 2.348, 17.66], [5.514, 3.709, 18.229], [5.576, 7.191, 18.343], [6.98, 10.832, 16.15], [5.497, 10.668, 17.781], [5.644, 8.965, 21.815], [4.526, 7.215, 22.12], [3.12, 8.955, 21.635], [8.402, 3.722, 23.578], [8.406, 9.246, 16.178], [9.488, 2.129, 17.989], [4.302, 7.248, 20.01], [1.863, 8.964, 23.22], [1.861, 5.464, 23.226], [8.37, 5.469, 21.621], [9.436, 10.782, 19.962], [8.156, 8.998, 19.532], [8.37, 1.973, 21.621], [7.111, 1.969, 23.204], [4.403, 5.454, 18.225], [2.993, 1.921, 19.51], [8.402, 10.719, 23.571], [2.923, 5.437, 19.578], [1.637, 2.101, 17.96], [8.103, 1.991, 19.496], [3.118, 5.456, 21.642], [0.712, 10.716, 23.648], [4.527, 10.715, 22.112], [9.492, 3.695, 20.012], [1.863, 1.965, 23.222], [1.8, 10.667, 19.693], [0.398, 8.969, 21.826], [8.222, 5.508, 19.509], [5.963, 10.719, 23.634], [8.402, 7.222, 23.573], [9.514, 7.255, 19.937], [8.372, 8.966, 21.619], [9.533, 7.544, 16.016], [7.924, 4.433, 15.673], [5.641, 1.969, 21.819], [0.314, 3.684, 18.427], [4.139, 3.938, 14.304], [2.775, 3.726, 15.663], [6.985, 8.742, 17.68], [1.746, 3.744, 19.879], [7.671, 1.782, 13.87], [7.845, 8.934, 14.22], [4.404, 8.859, 18.006], [0.461, 10.767, 17.962], [0.379, 5.756, 11.171], [5.073, 2.33, 13.65], [1.447, 6.171, 15.462], [1.779, 8.972, 17.645], [5.364, 6.887, 16.272], [10.712, 3.925, 16.127], [2.692, 9.058, 13.7], [9.6, 5.742, 14.962], [6.928, 7.253, 12.223], [7.021, 7.196, 19.75], [4.44, 1.941, 17.969], [0.308, 7.235, 18.008], [5.843, 10.772, 14.218], [3.723, 8.255, 15.501], [6.769, 2.538, 12.055], [8.364, 2.216, 15.906]]}, "notes_on_the_results": {"known_limit": "Where our DFT code holds a lanthanide's 4f shell in the core, it uses pslibrary's PAW files with an added f projector. That projector was set by agreement with VASP, so a repeat in VASP isn't wholly independent. "}, "run_times": ["melt and quench of 2 cells with the learned potential PET-MAD, 64 runs (167 atoms): 2,269 to 6,037 s each on 4 vCPUs (AMD EPYC, Intel Xeon).", "r²SCAN relaxation in our DFT code, 127 runs (167 atoms): 453 to 4,989 s each on 16 vCPUs (AMD EPYC, Intel Xeon).", "HSE06 single point in our DFT code, 4 runs (167 atoms): 740 to 1,771 s each on 16 vCPUs (Intel Xeon).", "r²SCAN relaxation in our DFT code, with no result as it passed its time limit: 21,604 s on 16 vCPUs (Intel Xeon)."]}